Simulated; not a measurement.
{"formula": "SnP2N4", "space_group": "Cmm2", "property": "surface energy and band edges", "of": {"face": "(0 1 0)", "termination": "half a plane of SnN2, with 2 P at 1.46 Å beneath it as cut"}, "method": {"name": "r²SCAN on a slab, with HSE06 for the band edges that are marked so", "program": "dft", "known_error": "In our tests on ten faces, ionisation energies were on average 0.4 eV off in HSE06 and 0.8 in r²SCAN, and up to 1.1 and 1.7 too low (MgO), and seven faces' affinities 0.3 and 0.4 eV off on average, and up to 0.9 and 1.2; the surface energy is untested."}, "notes": ["The band edges are the crystal's own, and leave out the face's states in the gap.", "The cut leaves half of one plane on each side, and a face that ends in a whole plane can have very different values.", "The cut breaks 4.1 P–N (1.58 to 1.64 Å) and 2.1 Sn–N (2.26 Å) bonds per nm², for the two new faces together.", "The slab is bare and stoichiometric. A learned potential (PET-OMat) chose its cut and starting positions, from which r²SCAN relaxed it, with its middle held. A reconstruction may have been missed.", "The values leave out spin–orbit coupling.", "The remaining notes are on the crystal's structure and ground state.", "The gap in r²SCAN is typically 20 to 30% too narrow, by our tests."], "caution": "Some of these results are doubtful; see the notes after them.", "values": {"surface_energy_J_per_m2": 1.48, "ionisation_energy_eV": 5.98, "electron_affinity_eV": 2.68, "ionisation_energy_hse06_eV": 6.22, "electron_affinity_hse06_eV": 2.39, "gap_at_face_eV": 0.67, "filled_surface_states_above_valence_top_eV": 0.57, "empty_surface_states_below_conduction_bottom_eV": 2.06, "tensile_surface_stress_averaged_over_directions_N_per_m": 0.4, "outer_atoms_move_out_from_slab_middle_A": {"Sn": 0.08, "N": {"least": 0.02, "greatest": 0.21}}}, "structure": {"cell": {"a": 11.743, "b": 11.845, "c": 8.249}, "sites": [["Sn", "4d", 0.1478, 0, 0], ["Sn", "4e", 0, 0.1492, 0.2921], ["Sn", "4e", 0, 0.349, 0.7813], ["P", "4c", 0.25, 0.25, 0.3981], ["P", "4c", 0.25, 0.25, 0.8948], ["P", "8f", 0.124, 0.3778, 0.1465], ["P", "8f", 0.1284, 0.1237, 0.6404], ["N", "4d", 0.1421, 0, 0.7278], ["N", "4d", 0.3571, 0, 0.2188], ["N", "4e", 0, 0.1443, 0.5646], ["N", "4e", 0, 0.3536, 0.0592], ["N", "8f", 0.1364, 0.2158, 0.7915], ["N", "8f", 0.1377, 0.2791, 0.2833], ["N", "8f", 0.2168, 0.1399, 0.4991], ["N", "8f", 0.2179, 0.3633, 0.9974]], "relaxed_in": "r²SCAN", "starting_structure": "a calculated one from the Open Quantum Materials Database", "slab": {"atoms": 126, "thickness_A": 17.8, "surface_cell": {"a": 8.25, "b": 11.74, "gamma": 90.0}}}, "ground_state": {"method": "r²SCAN", "program": "dft", "energy_above_hull_meV_per_atom": 0, "magnetic_order": "none"}, "notes_on_the_results": {"notes": ["The face's states suggest that broken P–N bonds are left dangling, and a face that rebonds can have a far lower energy and other band edges."]}, "run_times": {"this_property": ["The learned potential PET-OMat, first guess at the structure, which DFT may not use (42 atoms): 15 s on 4 vCPUs (AMD EPYC).", "The learned potential PET-OMat, screening and relaxations of candidate slabs, 4 runs (at most 128 atoms): from 1.9 min (1 face) to 10 min (12 faces) on 16 vCPUs, summing to 18 min.", "r²SCAN single point, 23 runs: from 24 s (84 atoms, 4 k-points, cell with vacuum) to 4.9 min (126 atoms, 35 k-points, cell with vacuum) on 16 vCPUs, summing to 40 min.", "r²SCAN single point, 4 runs (42 atoms): from 35 s (3×3×3 k-mesh) to 48 s (30 k-points) on 4 vCPUs (Intel Xeon), summing to 2.6 min.", "r²SCAN relaxation in a fixed cell, 6 runs (cell with vacuum): from 21 s (84 atoms, 4 k-points, 6 steps) to 91 s (84 atoms, 4 k-points, 11 steps) on 16 vCPUs, summing to 5.5 min.", "r²SCAN single point with band energies, 3 runs (126 atoms, cell with vacuum): from 2.6 min (6 k-points, bands at 14 k-points) to 3.5 min (9 k-points, bands at 20 k-points) on 16 vCPUs, summing to 9.1 min.", "r²SCAN single point with band energies (42 atoms, 3×3×3 k-mesh, bands at 1 k-point): 61 s on 4 vCPUs (Intel Xeon).", "HSE06 single point with band energies, 2 runs (42 atoms, 3×3×3 k-mesh): 39 s (bands at 1 k-point) and 60 s (bands at 4 k-points) on 32 vCPUs.", "HSE06 single point, 3 runs (84 atoms, 4 k-points, cell with vacuum): 2.1 to 3.6 min each on 16 vCPUs, summing to 8.0 min.", "Together these used 23 vCPU-hours.", "These runs were for 7 cuts of its faces together."]}}